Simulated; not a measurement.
{"formula": "K2UF6", "space_group": "P-62m", "property": "infrared spectrum", "method": {"name": "r²SCAN+U (U = 1 eV on uranium), from the harmonic vibrations at Γ and the Born charges, with those charges from Berry phases, and with the electronic permittivity in HSE06", "program": "dft", "known_error": "In our tests of r²SCAN on 200 measured infrared and Raman lines of 41 crystals, half of the frequencies were within 1.6% and nine in ten within 7%, soft ones worst, but no intensity was compared with a measurement; none of those tests was on a magnet."}, "notes": ["In our tests HSE06's electronic permittivity was 5% below the measured one in MnO, and 7 to 25% below PBEsol+U's in four oxides.", "By symmetry, the optical modes are 2A1′ + 2E″, seen in Raman spectra alone; 3A2″, seen in infrared spectra alone; 6E′, seen in both Raman and infrared spectra; and A1″ + 2A2′, seen in neither.", "Only a few kinds of bond are examined in naming a mode's motion, so it may also stretch others.", "The lines are at their harmonic, transverse frequencies. Stability away from Γ wasn't calculated. Intensities are areas, averaged over directions and for a mole of the formula as it's written. A relative one has the largest as 100, and is null where symmetry forbids the line. Brackets give the direction of the field that is absorbed. Only the main shares of the kinetic energy are given.", "The values leave out spin–orbit coupling.", "The remaining notes are on the crystal's structure and ground state.", "The ground state's moments on uranium are the spins alone, without the orbital moments that spin–orbit coupling brings. The real moments on uranium, and their order, may be quite different, or they may vanish.", "In our tests on UO₂, CeO₂ and CeF₃, the gap in r²SCAN+U was about 1 to 3 eV too narrow (against the measured gaps in Chen and Kaltsoyannis, J. Phys. Chem. C 126, 11426, 2022; Lukens et al., Chemical Science, 2023; and Itoh et al., Journal of Luminescence, 2009).", "With spin–orbit coupling a gap in r²SCAN+U is usually too narrow, so it needn't be nearer the real one than the gap without.", "r²SCAN+U can choose the wrong magnetic order, or give one to a crystal that really has none."], "structure": {"cell": {"a": 6.548, "c": 3.713}, "sites": [["K", "2c", "1/3", "2/3", 0], ["U", "1b", 0, 0, 0.5], ["F", "3f", 0.2272, 0, 0], ["F", "3g", 0.6536, 0, 0.5]], "relaxed_in": "r²SCAN+U (U = 1 eV on uranium)", "starting_structure": "a measured one from the Crystallography Open Database"}, "values": {"infrared_active_lines": 9, "strongest_line_cm-1": 158, "its_intensity_km_per_mol": 715, "total_intensity_km_per_mol": 2165, "highest_polar_longitudinal_frequency_cm-1": 446, "lines": [{"frequency_cm-1": 75, "symmetry": "A1″", "relative_intensity": null, "raman_active": false, "kinetic_energy": "K 100%"}, {"frequency_cm-1": 84, "symmetry": "A2″ (∥ c)", "relative_intensity": 0, "raman_active": false, "kinetic_energy": "K 77%, U 23%"}, {"frequency_cm-1": 135, "symmetry": "A2′", "relative_intensity": null, "raman_active": false, "kinetic_energy": "F 100%"}, {"frequency_cm-1": 157, "symmetry": "E′ (⊥ c)", "relative_intensity": 2, "raman_active": true, "kinetic_energy": "K 66%, F 33%"}, {"frequency_cm-1": 158, "symmetry": "A2″ (∥ c)", "relative_intensity": 100, "raman_active": false, "kinetic_energy": "F 74%, U 21%", "motion": "stretches U–F"}, {"frequency_cm-1": 162, "symmetry": "E′ (⊥ c)", "relative_intensity": 25, "raman_active": true, "kinetic_energy": "K 81%"}, {"frequency_cm-1": 189, "symmetry": "E′ (⊥ c)", "relative_intensity": 4, "raman_active": true, "kinetic_energy": "F 62%, K 31%"}, {"frequency_cm-1": 191, "symmetry": "E″", "relative_intensity": null, "raman_active": true, "kinetic_energy": "F 100%"}, {"frequency_cm-1": 275, "symmetry": "A2′", "relative_intensity": null, "raman_active": false, "kinetic_energy": "F 100%"}, {"frequency_cm-1": 276, "symmetry": "E″", "relative_intensity": null, "raman_active": true, "kinetic_energy": "F 100%", "motion": "stretches U–F"}, {"frequency_cm-1": 286, "symmetry": "A2″ (∥ c)", "relative_intensity": 22, "raman_active": false, "kinetic_energy": "F 99%", "motion": "stretches U–F"}, {"frequency_cm-1": 288, "symmetry": "E′ (⊥ c)", "relative_intensity": 77, "raman_active": true, "kinetic_energy": "F 82%, U 17%"}, {"frequency_cm-1": 328, "symmetry": "E′ (⊥ c)", "relative_intensity": 11, "raman_active": true, "kinetic_energy": "F 99%", "motion": "stretches U–F"}, {"frequency_cm-1": 341, "symmetry": "E′ (⊥ c)", "relative_intensity": 62, "raman_active": true, "kinetic_energy": "F 91%", "motion": "stretches U–F"}, {"frequency_cm-1": 350, "symmetry": "A1′", "relative_intensity": null, "raman_active": true, "kinetic_energy": "F 100%", "motion": "stretches U–F"}, {"frequency_cm-1": 455, "symmetry": "A1′", "relative_intensity": null, "raman_active": true, "kinetic_energy": "F 100%", "motion": "stretches U–F"}]}, "ground_state": {"method": "r²SCAN+U", "program": "dft", "energy_above_hull_meV_per_atom": 0, "magnetic_order": "antiferromagnetic"}, "notes_on_the_results": {"notes": ["The Born charges, as means over directions and each element's atoms, are 1.23 for K, 4.94 for U and −1.23 for F. A line's dipole needn't follow from the mean Born charges, since their principal values run from 4.32 to 6.18 for U and from −1.91 to −0.69 for F."]}, "run_times": {"this_property": ["r²SCAN+U finite-difference Γ-point phonons with their ground state (18 atoms, 4×4×4 k-mesh, spin-polarised): 16 min on 16 vCPUs (Intel Xeon).", "r²SCAN+U single point with Berry-phase polarisation, 2 runs (18 atoms, 100 k-points, spin-polarised): 1.8 to 2.6 min each on 4 vCPUs (Intel Xeon).", "r²SCAN+U single point with Berry-phase polarisation, 10 runs (18 atoms, 100 k-points, spin-polarised): 56 s to 2.7 min each on 16 vCPUs, summing to 18 min.", "HSE06 single point (18 atoms, 3×3×3 k-mesh, spin-polarised): 1.8 min on 16 vCPUs (Intel Xeon).", "HSE06 DFPT permittivity and Born charges with their ground state (18 atoms, 3×3×3 k-mesh, spin-polarised): 6.8 min on 32 vCPUs (Intel Xeon).", "Together these used 14 vCPU-hours."]}}